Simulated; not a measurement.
{"formula": "CsC4O3N2H4I", "space_group": "P-1", "property": "phonon spectrum", "method": {"name": "harmonic phonons by finite displacements in r²SCAN", "program": "The DFT code for the forces and phonopy 4.13 for the interpolation, with our own scripts for the force constants and sums", "known_error": "In our tests of r²SCAN on insulators without moments, the highest optical frequency at Γ, without any longitudinal shift, was typically 1.3% from the measured one (91 crystals) and the entropy at 298 K 1.2% (62), with nine in ten within about 6 and 4%, but one soft polar mode was 30% too low."}, "notes": ["The force constants are from frozen waves at 8 distinct wavevectors, on a superlattice that is at least 14 Å across.", "The LO–TO splitting is from Born charges and ε∞ found by perturbation theory with r²SCAN.", "The optical frequencies at Γ are without the shift of the longitudinal modes.", "The sums over the modes are given whether or not the crystal survives to each temperature, and leave out anharmonicity and thermal expansion.", "An instability between the calculated wavevectors could be missed, as could a weak one to a uniform strain.", "The Debye temperature is that of a Debye spectrum with the same mean frequency, and can lie far from the usual one, which rests on the sound waves.", "The dispersion's lines are in the reciprocal axes of the conventional cell, and run from Γ up to the wave that doubles the primitive cell. A point with * is interpolated, which is least sure for the lowest branches, and can make a real mode imaginary. At ζ = 0 the longitudinal modes have their shift for that direction.", "Wavevectors q are in the reciprocal axes of the conventional cell.", "The values leave out spin–orbit coupling.", "The remaining notes are on the crystal's structure and ground state.", "The gap in r²SCAN is typically 20 to 30% too narrow, by our tests.", "With spin–orbit coupling a gap in r²SCAN is usually too narrow, so it needn't be nearer the real one than the gap without."], "caution": "Some of these results are doubtful; see the notes after them.", "structure": {"cell": {"a": 7.363, "b": 7.589, "c": 9.414, "alpha": 110.54, "beta": 101.26, "gamma": 95.92}, "sites": [["Cs", "2i", 0.1745, 0.4053, 0.289], ["C", "2i", 0.2413, 0.9198, 0.6582], ["C", "2i", 0.33, 1.0003, 0.8307], ["C", "2i", 0.359, 0.2279, 0.6487], ["C", "2i", 0.3866, 0.2132, 0.9063], ["O", "2i", 0.1521, 0.7568, 0.5882], ["O", "2i", 0.393, 0.3219, 0.5721], ["O", "2i", 0.4291, 0.2981, 0.0491], ["N", "2i", 0.2764, 0.037, 0.5801], ["N", "2i", 0.3973, 0.3097, 0.8097], ["H", "2i", 0.2411, 0.9489, 0.8935], ["H", "2i", 0.233, 0.9807, 0.4596], ["H", "2i", 0.4538, 0.454, 0.8598], ["H", "2i", 0.4603, 0.9427, 0.8461], ["I", "2i", 0.1328, 0.8417, 0.1605]], "relaxed_in": "r²SCAN", "starting_structure": "a measured one from the Crystallography Open Database"}, "values": {"has_imaginary_modes": null, "highest_frequency_cm-1": 3237, "optical_frequencies_at_gamma_cm-1": [30, 40, 44, 44, 51, 56, 56, 57, 59, 64, 67, 69, 76, 78, 88, 93, 103, 108, 109, 120, 140, 162, 169, 175, 175, 194, 205, 396, 398, 405, 421, 452, 458, 500, 506, 527, 528, 616, 616, 643, 649, 658, 663, 750, 753, 795, 821, 871, 896, 922, 924, 942, 946, 958, 962, 1053, 1056, 1214, 1217, 1261, 1264, 1312, 1319, 1353, 1369, 1398, 1399, 1433, 1439, 1453, 1457, 1496, 1506, 1690, 1710, 1719, 1726, 1760, 1766, 2980, 2982, 3081, 3081, 3177, 3189, 3198, 3221], "highest_longitudinal_frequency_at_gamma_cm-1": 3235, "frequencies_at_zone_boundary_cm-1": {"q = (0, 0, 1/2)": [17, 25, 31, 32, 35, 42, 43, 50, 54, 58, 59, 64, 64, 67, 68, 75, 80, 86, 101, 101, 104, 112, 120, 140, 163, 168, 175, 175, 196, 202, 396, 403, 408, 421, 453, 458, 503, 508, 527, 530, 614, 618, 644, 649, 658, 663, 751, 752, 795, 823, 869, 897, 922, 924, 943, 945, 958, 961, 1054, 1056, 1214, 1217, 1264, 1264, 1313, 1319, 1361, 1369, 1400, 1400, 1438, 1441, 1452, 1458, 1497, 1506, 1691, 1712, 1728, 1741, 1759, 1765, 2980, 2982, 3081, 3082, 3179, 3191, 3223, 3224], "q = (0, 1/2, 1/2)": [19, 33, 34, 37, 43, 45, 49, 50, 54, 54, 59, 61, 63, 66, 70, 73, 82, 88, 92, 104, 107, 108, 116, 143, 162, 172, 178, 180, 191, 204, 395, 398, 409, 421, 457, 457, 500, 506, 528, 532, 615, 617, 643, 649, 659, 662, 750, 753, 795, 821, 871, 897, 922, 922, 942, 945, 958, 961, 1053, 1058, 1215, 1217, 1261, 1266, 1313, 1317, 1363, 1369, 1401, 1401, 1433, 1440, 1453, 1457, 1496, 1507, 1696, 1701, 1724, 1754, 1755, 1768, 2980, 2983, 3081, 3082, 3177, 3189, 3198, 3237], "q = (1/2, 0, 1/2)": [24, 29, 34, 35, 42, 49, 49, 52, 53, 56, 58, 62, 65, 66, 67, 75, 78, 86, 96, 98, 108, 110, 123, 140, 168, 170, 175, 175, 196, 202, 396, 400, 405, 421, 452, 457, 501, 507, 528, 530, 616, 617, 643, 649, 658, 663, 751, 752, 811, 811, 872, 903, 926, 926, 943, 945, 958, 960, 1053, 1057, 1214, 1217, 1261, 1266, 1312, 1319, 1355, 1369, 1397, 1401, 1436, 1437, 1452, 1458, 1497, 1506, 1694, 1710, 1724, 1739, 1758, 1759, 2980, 2982, 3081, 3082, 3178, 3193, 3201, 3222], "q = (0, 1/2, 0)": [26, 27, 37, 38, 38, 45, 48, 52, 52, 54, 56, 60, 66, 67, 67, 71, 81, 89, 91, 104, 109, 111, 114, 140, 166, 171, 176, 181, 191, 204, 395, 400, 408, 426, 456, 456, 501, 507, 528, 528, 613, 619, 643, 649, 659, 662, 750, 752, 795, 823, 870, 897, 922, 922, 942, 946, 959, 960, 1054, 1057, 1214, 1218, 1261, 1268, 1313, 1318, 1358, 1369, 1396, 1401, 1438, 1439, 1452, 1460, 1496, 1506, 1701, 1703, 1720, 1744, 1760, 1768, 2980, 2982, 3081, 3081, 3177, 3193, 3204, 3233], "q = (1/2, 0, 0)": [26, 27, 29, 33, 40, 42, 51, 53, 53, 57, 59, 63, 63, 66, 67, 74, 79, 87, 98, 100, 106, 111, 119, 141, 166, 170, 176, 176, 195, 206, 396, 398, 405, 422, 451, 457, 500, 507, 527, 528, 614, 618, 643, 649, 658, 663, 750, 754, 809, 811, 872, 906, 925, 927, 942, 946, 959, 960, 1054, 1057, 1214, 1217, 1263, 1264, 1312, 1319, 1352, 1369, 1397, 1399, 1436, 1437, 1453, 1458, 1497, 1506, 1691, 1713, 1723, 1728, 1759, 1762, 2979, 2982, 3081, 3082, 3177, 3195, 3199, 3218], "q = (1/2, 1/2, 1/2)": [29, 32, 38, 43, 45, 49, 49, 52, 52, 52, 54, 56, 65, 66, 72, 77, 82, 88, 92, 103, 108, 108, 113, 140, 165, 174, 178, 179, 190, 204, 396, 399, 408, 421, 455, 456, 500, 506, 528, 530, 614, 618, 643, 649, 659, 662, 750, 753, 809, 811, 872, 901, 924, 928, 942, 945, 958, 960, 1053, 1057, 1215, 1217, 1261, 1266, 1313, 1317, 1356, 1368, 1397, 1402, 1435, 1437, 1452, 1459, 1496, 1506, 1698, 1703, 1734, 1740, 1750, 1761, 2980, 2983, 3081, 3082, 3178, 3191, 3202, 3224], "q = (1/2, 1/2, 0)": [31, 36, 39, 41, 44, 45, 47, 48, 53, 54, 54, 56, 65, 66, 71, 73, 82, 91, 91, 104, 105, 108, 113, 141, 164, 176, 178, 180, 191, 205, 394, 399, 408, 421, 455, 456, 500, 506, 527, 528, 615, 617, 643, 649, 659, 662, 751, 752, 811, 812, 871, 901, 925, 926, 942, 946, 957, 961, 1054, 1056, 1215, 1218, 1262, 1266, 1313, 1318, 1354, 1369, 1396, 1400, 1436, 1437, 1452, 1460, 1496, 1507, 1697, 1705, 1728, 1734, 1755, 1761, 2980, 2982, 3081, 3082, 3177, 3192, 3199, 3224]}, "dispersion_cm-1": {"(ζ, 0, 0)": {"ζ = 0": [0, 0, 0, 30, 40, 44, 50, 51, 55, 57, 58, 59, 66, 67, 70, 76, 78, 88, 93, 103, 108, 109, 120, 140, 169, 170, 175, 175, 194, 206, 397, 398, 405, 422, 452, 458, 500, 507, 528, 528, 616, 616, 643, 649, 658, 663, 750, 754, 797, 821, 871, 907, 922, 926, 943, 946, 958, 962, 1053, 1057, 1214, 1217, 1263, 1264, 1312, 1319, 1353, 1369, 1398, 1399, 1435, 1439, 1453, 1457, 1496, 1506, 1690, 1714, 1719, 1730, 1760, 1766, 2979, 2982, 3081, 3081, 3177, 3195, 3198, 3223], "ζ = 1/4*": [15, 17, 26, 33, 41, 43, 48, 52, 55, 57, 58, 60, 65, 66, 68, 75, 80, 88, 95, 103, 105, 111, 120, 141, 168, 170, 175, 176, 195, 206, 396, 398, 405, 422, 452, 457, 500, 507, 528, 528, 615, 618, 643, 649, 658, 663, 750, 754, 801, 818, 871, 906, 923, 927, 942, 946, 958, 962, 1053, 1057, 1214, 1217, 1263, 1264, 1312, 1319, 1352, 1369, 1397, 1399, 1436, 1438, 1453, 1457, 1497, 1506, 1690, 1713, 1721, 1729, 1760, 1764, 2979, 2982, 3081, 3081, 3177, 3195, 3199, 3221], "ζ = 1/2": [26, 27, 29, 33, 40, 42, 51, 53, 53, 57, 59, 63, 63, 66, 67, 74, 79, 87, 98, 100, 106, 111, 119, 141, 166, 170, 176, 176, 195, 206, 396, 398, 405, 422, 451, 457, 500, 507, 527, 528, 614, 618, 643, 649, 658, 663, 750, 754, 809, 811, 872, 906, 925, 927, 942, 946, 959, 960, 1054, 1057, 1214, 1217, 1263, 1264, 1312, 1319, 1352, 1369, 1397, 1399, 1436, 1437, 1453, 1458, 1497, 1506, 1691, 1713, 1723, 1728, 1759, 1762, 2979, 2982, 3081, 3082, 3177, 3195, 3199, 3218]}, "(0, ζ, 0)": {"ζ = 0": [0, 0, 0, 30, 40, 44, 44, 51, 55, 57, 59, 59, 64, 67, 76, 78, 80, 88, 93, 104, 108, 109, 120, 140, 162, 169, 175, 176, 194, 205, 398, 398, 405, 427, 454, 458, 500, 510, 528, 530, 616, 616, 643, 649, 658, 663, 750, 753, 795, 821, 871, 896, 922, 924, 942, 946, 958, 962, 1053, 1057, 1214, 1218, 1264, 1266, 1312, 1319, 1357, 1369, 1398, 1399, 1439, 1439, 1455, 1457, 1496, 1506, 1690, 1717, 1719, 1741, 1761, 1766, 2979, 2982, 3081, 3081, 3177, 3198, 3201, 3235], "ζ = 1/4*": [13, 20, 34, 35, 41, 43, 44, 49, 51, 56, 58, 62, 66, 67, 71, 76, 80, 88, 95, 101, 105, 110, 118, 141, 163, 170, 176, 179, 193, 204, 396, 399, 406, 427, 455, 457, 501, 508, 528, 529, 614, 618, 643, 649, 659, 663, 750, 753, 795, 822, 870, 897, 922, 923, 942, 946, 958, 962, 1053, 1057, 1214, 1218, 1262, 1267, 1312, 1319, 1357, 1369, 1397, 1400, 1438, 1439, 1453, 1459, 1496, 1506, 1693, 1711, 1720, 1743, 1761, 1767, 2980, 2982, 3081, 3081, 3177, 3196, 3203, 3234], "ζ = 1/2": [26, 27, 37, 38, 38, 45, 48, 52, 52, 54, 56, 60, 66, 67, 67, 71, 81, 89, 91, 104, 109, 111, 114, 140, 166, 171, 176, 181, 191, 204, 395, 400, 408, 426, 456, 456, 501, 507, 528, 528, 613, 619, 643, 649, 659, 662, 750, 752, 795, 823, 870, 897, 922, 922, 942, 946, 959, 960, 1054, 1057, 1214, 1218, 1261, 1268, 1313, 1318, 1358, 1369, 1396, 1401, 1438, 1439, 1452, 1460, 1496, 1506, 1701, 1703, 1720, 1744, 1760, 1768, 2980, 2982, 3081, 3081, 3177, 3193, 3204, 3233]}, "(0, 0, ζ)": {"ζ = 0": [0, 0, 0, 30, 40, 44, 44, 51, 55, 57, 59, 64, 67, 67, 70, 76, 80, 88, 93, 103, 108, 109, 120, 140, 162, 169, 175, 175, 194, 205, 398, 403, 405, 422, 453, 458, 500, 514, 528, 528, 616, 616, 643, 650, 658, 663, 750, 753, 795, 821, 871, 896, 922, 923, 942, 946, 958, 962, 1053, 1056, 1214, 1217, 1264, 1265, 1313, 1319, 1361, 1369, 1399, 1401, 1439, 1441, 1453, 1457, 1496, 1506, 1690, 1719, 1719, 1742, 1760, 1766, 2979, 2982, 3081, 3082, 3177, 3198, 3219, 3226], "ζ = 1/4*": [10, 19, 29, 31, 36, 39, 43, 50, 54, 58, 59, 65, 66, 67, 69, 76, 79, 87, 96, 104, 105, 112, 120, 140, 162, 168, 175, 175, 195, 204, 397, 403, 407, 422, 453, 457, 501, 511, 527, 530, 614, 618, 644, 649, 658, 663, 750, 753, 795, 822, 870, 897, 922, 924, 943, 945, 958, 962, 1053, 1057, 1214, 1217, 1264, 1264, 1313, 1319, 1361, 1369, 1399, 1401, 1439, 1441, 1452, 1457, 1497, 1506, 1690, 1714, 1725, 1742, 1760, 1766, 2980, 2982, 3081, 3082, 3178, 3195, 3221, 3225], "ζ = 1/2": [17, 25, 31, 32, 35, 42, 43, 50, 54, 58, 59, 64, 64, 67, 68, 75, 80, 86, 101, 101, 104, 112, 120, 140, 163, 168, 175, 175, 196, 202, 396, 403, 408, 421, 453, 458, 503, 508, 527, 530, 614, 618, 644, 649, 658, 663, 751, 752, 795, 823, 869, 897, 922, 924, 943, 945, 958, 961, 1054, 1056, 1214, 1217, 1264, 1264, 1313, 1319, 1361, 1369, 1400, 1400, 1438, 1441, 1452, 1458, 1497, 1506, 1691, 1712, 1728, 1741, 1759, 1765, 2980, 2982, 3081, 3082, 3179, 3191, 3223, 3224]}}, "density_of_states": {"bin_width_cm-1": 200, "percent_of_modes": [32, 3, 9, 9, 11, 2, 10, 8, 7, 0, 0, 0, 0, 0, 2, 5, 2]}, "mean_frequency_cm-1": 901, "mean_frequency_by_element_cm-1": {"Cs": 52, "C": 936, "O": 489, "N": 748, "H": 1673, "I": 53}, "debye_temperature_of_the_mean_frequency_K": 1728, "widest_gap_cm-1": 1211, "branch_groups": [{"branches": 23, "range_cm-1": [0, 123], "kinetic_energy_percent": {"Cs": 26, "I": 26, "O": 26, "C": 13}}, {"branches": 1, "range_cm-1": [139, 143], "kinetic_energy_percent": {"O": 47, "C": 35, "N": 11}}, {"branches": 4, "range_cm-1": [161, 181], "kinetic_energy_percent": {"O": 32, "N": 28, "C": 21, "H": 19}}, {"branches": 2, "range_cm-1": [190, 207], "kinetic_energy_percent": {"N": 61, "O": 29}}, {"branches": 3, "range_cm-1": [394, 409], "kinetic_energy_percent": {"O": 77, "N": 13}}, {"branches": 1, "range_cm-1": [421, 428], "kinetic_energy_percent": {"O": 81}}, {"branches": 2, "range_cm-1": [451, 458], "kinetic_energy_percent": {"C": 40, "H": 33, "O": 17, "N": 10}}, {"branches": 2, "range_cm-1": [500, 515], "kinetic_energy_percent": {"O": 35, "C": 32, "N": 30}}, {"branches": 2, "range_cm-1": [526, 533], "kinetic_energy_percent": {"C": 49, "O": 22, "H": 16, "N": 13}}, {"branches": 2, "range_cm-1": [613, 619], "kinetic_energy_percent": {"C": 67, "H": 19, "O": 10}}, {"branches": 2, "range_cm-1": [643, 650], "kinetic_energy_percent": {"C": 40, "O": 33, "H": 14, "N": 13}}, {"branches": 2, "range_cm-1": [658, 664], "kinetic_energy_percent": {"O": 62, "C": 35}}, {"branches": 2, "range_cm-1": [750, 754], "kinetic_energy_percent": {"C": 77}}, {"branches": 2, "range_cm-1": [795, 823], "kinetic_energy_percent": {"H": 84, "N": 10}}, {"branches": 1, "range_cm-1": [869, 872], "kinetic_energy_percent": {"H": 86}}, {"branches": 1, "range_cm-1": [896, 907], "kinetic_energy_percent": {"H": 82, "N": 11}}, {"branches": 2, "range_cm-1": [922, 928], "kinetic_energy_percent": {"C": 69, "H": 18, "N": 11}}, {"branches": 2, "range_cm-1": [942, 947], "kinetic_energy_percent": {"C": 38, "H": 31, "N": 22}}, {"branches": 2, "range_cm-1": [957, 962], "kinetic_energy_percent": {"C": 41, "N": 30, "H": 24}}, {"branches": 2, "range_cm-1": [1053, 1058], "kinetic_energy_percent": {"N": 57, "H": 26}}, {"branches": 2, "range_cm-1": [1214, 1218], "kinetic_energy_percent": {"H": 79, "C": 17}}, {"branches": 2, "range_cm-1": [1261, 1269], "kinetic_energy_percent": {"C": 55, "N": 26, "H": 19}}, {"branches": 2, "range_cm-1": [1312, 1319], "kinetic_energy_percent": {"H": 61, "C": 33}}, {"branches": 2, "range_cm-1": [1352, 1370], "kinetic_energy_percent": {"H": 75, "C": 21}}, {"branches": 2, "range_cm-1": [1396, 1405], "kinetic_energy_percent": {"C": 46, "H": 41, "N": 10}}, {"branches": 2, "range_cm-1": [1433, 1443], "kinetic_energy_percent": {"C": 60, "N": 19, "H": 17}}, {"branches": 2, "range_cm-1": [1452, 1460], "kinetic_energy_percent": {"H": 37, "N": 31, "C": 24}}, {"branches": 1, "range_cm-1": [1496, 1497], "kinetic_energy_percent": {"H": 46, "N": 24, "O": 17, "C": 13}}, {"branches": 1, "range_cm-1": [1506, 1507], "kinetic_energy_percent": {"H": 49, "O": 20, "N": 19, "C": 12}}, {"branches": 6, "range_cm-1": [1690, 1768], "kinetic_energy_percent": {"C": 62, "O": 26}}, {"branches": 2, "range_cm-1": [2979, 2983], "kinetic_energy_percent": {"H": 94}}, {"branches": 2, "range_cm-1": [3081, 3082], "kinetic_energy_percent": {"H": 92}}, {"branches": 1, "range_cm-1": [3177, 3179], "kinetic_energy_percent": {"H": 92}}, {"branches": 3, "range_cm-1": [3189, 3237], "kinetic_energy_percent": {"H": 92}}], "zero_point_energy_meV_per_atom": 167.5, "vibrational_free_energy_meV_per_atom": {"50 K": 167, "100 K": 163, "200 K": 152, "298 K": 135, "600 K": 60, "1000 K": -80}, "vibrational_entropy_J_per_K_mol_atoms": {"50 K": 4.0, "100 K": 8.3, "200 K": 14.1, "298 K": 18.4, "600 K": 28.7, "1000 K": 38.4}, "isochoric_heat_capacity_J_per_K_mol_atoms": {"50 K": 5.1, "100 K": 7.2, "200 K": 9.8, "298 K": 12.1, "600 K": 17.3, "1000 K": 20.7}, "isochoric_specific_heat_at_298_K_J_per_g_K": 0.467, "mean_on_site_force_constant_N_per_m": {"Cs": 24, "C": 872, "O": 467, "N": 802, "H": 228, "I": 24}, "rms_displacement_along_one_axis_at_298_K_Å": null, "rms_displacement_along_one_axis_at_0_K_Å": null, "rms_displacement_by_axis_at_298_K_Å": null}, "ground_state": {"method": "r²SCAN", "program": "dft", "energy_above_hull_meV_per_atom": 79, "magnetic_order": "none"}, "notes_on_the_results": {"notes": ["The zone's boundary is listed only where a wave doubles the cell. The softest mode there has 53% of its kinetic energy on I, 17% on Cs, 13% on C and 10% on O, and moves the atoms mostly along a.", "A mode at Γ or on the zone's boundary is too soft, beside the calculation's noise, to be sure of its frequency or that it's real, so the displacements are unsettled and may be far off, and the sums at 50 to 200 K are less sure than the rest."]}, "run_times": {"this_property": ["r²SCAN single point, 415 runs: from 9 s (30 atoms, 48 k-points) to 51 s (60 atoms, 24 k-points) on 16 vCPUs, summing to 2.3 h.", "r²SCAN DFPT permittivity and Born charges with their ground state (30 atoms, 3×3×3 k-mesh, further k-points of its own for the field's response): 20 s on 16 vCPUs (AMD EPYC).", "phonopy, phonon spectrum and thermal properties from given force constants (30 atoms): 14 s on 4 vCPUs (AMD EPYC).", "phonopy, phonon density of states from given force constants (30 atoms): 6 s on 4 vCPUs (AMD EPYC).", "phonopy, phonon dispersion from given force constants (30 atoms): 2 s on 4 vCPUs (AMD EPYC).", "Together these used 36 vCPU-hours."]}}